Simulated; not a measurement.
{"formula": "TiRh2Pt5", "space_group": "Pbam", "property": "plasma frequency and Fermi velocity", "method": {"name": "r²SCAN", "program": "The DFT code and BoltzTraP2 26.3.1", "known_error": "In our tests on 28 metals, its plasma frequencies missed the measured ones by 13% in the median and were mostly too high, most of all in the magnets Fe and FeSn, at 1.7 and 2.6 times the measured."}, "notes": ["BoltzTraP2 interpolated the bands from 2699 irreducible k-points. The sums over the Fermi surface are at 300 K, without spin–orbit coupling. The plasma frequency is Drude's, unscreened. All electrons are taken to have one mean free path λ, which isn't calculated. Correlations that make electrons heavier are left out."], "values": {"plasma_frequency_eV": 3.64, "rms_fermi_velocity_1e5_m_per_s": 2.89, "resistivity_times_mean_free_path_1e-16_ohm_m2": 12.0, "lowest_plasma_frequency_eV": 2.71, "highest_plasma_frequency_eV": 4.58, "resistivity_times_mean_free_path_along_best_axis_1e-16_ohm_m2": 8.22, "resistivity_times_mean_free_path_along_worst_axis_1e-16_ohm_m2": 20.3}, "structure": {"cell": {"a": 5.478, "b": 11.169, "c": 3.871}, "sites": [["Ti", "2a", 0, 0, 0], ["Rh", "4h", 0.243, 0.1215, 0.5], ["Pt", "2c", 0, 0.5, 0], ["Pt", "4g", 0.0051, 0.7589, 0], ["Pt", "4h", 0.2477, 0.3786, 0.5]], "relaxed_in": "r²SCAN", "starting_structure": "a calculated one from the Alexandria database"}, "ground_state": {"method": "r²SCAN", "program": "dft", "energy_above_hull_meV_per_atom": 27, "magnetic_order": "none"}, "notes_on_the_results": {"notes": ["The plasma frequency is 4.58 eV along a, 3.39 along c and 2.71 along b, with a root mean square of 3.64. On their own k-mesh, these sums have 0.90 states per eV and atom at the Fermi level.", "The resistivity times λ is 8.22 × 10⁻¹⁶ Ω m² along a, 12.7 along c and 20.3 along b, with a harmonic mean of 12.0."]}, "run_times": {"this_property": ["r²SCAN single point with band energies, 14 runs (16 atoms, 180 k-points): from 16 s (bands at 64 k-points) to 83 s (bands at 320 k-points) on 16 vCPUs (Intel Xeon), summing to 10 min.", "BoltzTraP2, band interpolation and Boltzmann transport, 5 runs (16 atoms, 16 bands): from 3 s (165 irreducible k-points) to 48 s (2,699 irreducible k-points) on 4 vCPUs (AMD EPYC), summing to 68 s.", "Together these used 2.9 vCPU-hours."]}}